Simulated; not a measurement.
{"formula": "KIrHCl6", "space_group": "P1", "property": "magnetic ordering temperature, exchange couplings and magnons", "method": {"name": "r²SCAN+rVV10 fit to collinear orders' energies, with a classical Monte Carlo", "program": "The DFT code and UppASD 6.0.2", "known_error": "On insulators in our tests, it came within a quarter of the measured ordering temperature for 8 of 17, and was mostly too high."}, "notes": ["The couplings are from the energies of collinear orders, with the relaxed crystal held. 20 runs were made, in cells of up to 36 atoms. The k-meshes have 24 to 60 points.", "The Curie–Weiss temperature is much rougher than an ordering temperature, and can have the wrong sign where couplings compete.", "A coupling's neighbours are the number of such pairs that an atom of its first site has, on average.", "With the same couplings, quantum spins S would have mean-field and Curie–Weiss temperatures (S + 1)/S times as large as these classical ones.", "The values leave out spin–orbit coupling.", "The remaining notes are on the crystal's structure and ground state.", "Without a U, the gap in r²SCAN+rVV10 of a compound with moments on an open d shell can be several times too narrow.", "The magnetic orders were compared without spin–orbit coupling, which is strong on Ir, and can change which is lowest.", "r²SCAN+rVV10 can choose the wrong magnetic order, or give one to a crystal that really has none."], "caution": "Some of these results are doubtful; see the notes after them.", "values": {"neel_temperature_K": 43, "mean_field_temperature_K": 104, "curie_weiss_temperature_K": -104, "model_keeps_the_order": true, "magnon_bandwidth_meV": 54, "fastest_magnon_speed_km_per_s": 43, "mean_spins_with_what_they_induce_μB": {"Ir": 1.0}, "chief_couplings": [{"pair": "Ir–Ir", "distance_Å": 6.51, "neighbours": 2, "spins": "opposed", "J_meV": -7.05}, {"pair": "Ir–Ir", "distance_Å": 6.71, "neighbours": 2, "spins": "opposed", "J_meV": -6.41}]}, "structure": {"cell": {"a": 6.065, "b": 6.203, "c": 6.513, "alpha": 96.76, "beta": 98.42, "gamma": 113.69}, "sites": [["K", "1a", 0, 0, 0], ["Ir", "1a", 0.8447, 0.3482, 0.4774], ["H", "1a", 0.3787, 0.3823, 0.4889], ["Cl", "1a", 0.0281, 0.5283, 0.2168], ["Cl", "1a", 0.0902, 0.139, 0.4984], ["Cl", "1a", 0.1501, 0.6505, 0.7361], ["Cl", "1a", 0.5475, 0.0402, 0.2129], ["Cl", "1a", 0.5993, 0.5643, 0.4659], ["Cl", "1a", 0.6539, 0.1666, 0.731]], "relaxed_in": "r²SCAN+rVV10", "starting_structure": "a calculated one from the Alexandria database"}, "ground_state": {"method": "r²SCAN+rVV10", "program": "dft", "energy_above_hull_meV_per_atom": 44, "magnetic_order": "antiferromagnetic"}, "notes_on_the_results": {"notes": ["They are fitted to E = −Σ J e·e over pairs of unit vectors, so a positive J favours parallel spins. There are 7 couplings, out to 8.4 Å, which take in those of longer bonds. Of the couplings, 5 are too small to tell from none, and taken as none. The fit misses the energies by 0.39 meV per spin, where those energies span 27 meV per spin. So large a misfit could hide weak couplings that matter, so the results are rough.", "All of one atom's couplings add up to: Ir +26.9 meV. In such a sum each counts as positive where it favours this order. In the model, parallel spins lie 27 meV per spin above this order, with the structure held.", "In the model this order is stable against every small turn, so no spiral, canting or other order lies lower.", "In one direction its order has next to no stiffness, since its layers or chains are hardly coupled or since couplings cancel, and a lone layer or chain of such spins never quite orders. So the Monte Carlo's figure is only an estimate: the temperature at which the order spreads across the finite sample that was simulated, or across one of its layers. Whether and where the real crystal orders would depend on its anisotropy and on quantum fluctuations, which are left out.", "The magnons are from linear spin-wave theory without anisotropy. The long waves' speed in the slowest direction couldn't be settled."]}, "run_times": {"this_property": ["r²SCAN+rVV10 single point, 20 runs (spin-polarised): from 18 s (18 atoms, 48 k-points) to 2.0 min (36 atoms, 36 k-points) on 16 vCPUs (Intel Xeon), summing to 13 min.", "UppASD, classical Heisenberg Monte Carlo temperature scan with the model's ground state and spin waves (2 spins and 4 couplings per cell, supercells of some thousands of spins): 52 s on 16 vCPUs (AMD EPYC).", "Together these used 3.8 vCPU-hours."]}}